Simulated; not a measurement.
{"formula": "YCo2Si2", "space_group": "I4/mmm", "property": "Raman spectrum", "method": {"name": "harmonic modes at Γ, from force constants by perturbation theory in r²SCAN", "program": "The DFT code, with our own scripts for the modes and their symmetries", "known_error": "In our tests on 8 metals, half of 23 measured Raman lines were met within 2.1%, but three were 13 to 15% off."}, "notes": ["Only a few kinds of bond are examined in naming a mode's motion, so it may also stretch others.", "The lines' areas aren't calculated.", "The k-points can move a metal's low modes far: in our tests a denser mesh raised one by half in one metal, and made a large imaginary one real in another."], "caution": "Some of these results are doubtful; see the notes after them.", "structure": {"cell": {"a": 3.851, "c": 9.733}, "sites": [["Y", "2a", 0, 0, 0], ["Co", "4d", 0, 0.5, 0.25], ["Si", "4e", 0, 0, 0.3704]], "relaxed_in": "r²SCAN", "starting_structure": "a calculated one from the Materials Project"}, "values": {"lines_allowed_by_symmetry": 4, "strongest_line_cm-1": null, "strongest_line_percent_of_area": null, "strongest_line_efficiency_1e-9_per_cm_per_sr": null, "total_efficiency_1e-9_per_cm_per_sr": null, "lines": [{"frequency_cm-1": 238, "symmetry": "B1g", "kinetic_energy_and_motion": "Co 100%"}, {"frequency_cm-1": 242, "symmetry": "Eg", "kinetic_energy_and_motion": "Co 71%, Si 29%"}, {"frequency_cm-1": 403, "symmetry": "Eg", "kinetic_energy_and_motion": "Si 71%, Co 29%; stretches Co–Si"}, {"frequency_cm-1": 408, "symmetry": "A1g", "kinetic_energy_and_motion": "Si 100%"}], "optical_modes_by_where_symmetry_allows_them": {"Raman": "A1g + B1g + 2Eg", "infrared": "2A2u + 2Eu"}}, "ground_state": {"method": "r²SCAN", "program": "dft", "energy_above_hull_meV_per_atom": 0, "magnetic_order": "none"}, "notes_on_the_results": {"notes": ["In r²SCAN the crystal has no gap, so any laser would be in resonance.", "A separate calculation of its harmonic spectrum, by frozen waves, found no imaginary mode at its own wavevectors."]}, "run_times": {"this_property": ["r²SCAN DFPT Γ-point phonons with their ground state (5 atoms, 1,200 k-points): 2.2 min on 16 vCPUs (AMD EPYC)."]}}